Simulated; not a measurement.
{"formula": "RbScPo2", "space_group": "R-3m", "property": "relaxed structure and formation energy", "method": {"name": "r²SCAN+rVV10", "program": "our DFT code", "known_error": "On compounds with a large volume per atom in our tests, it missed measured formation enthalpies by 0.06 eV per atom and volumes by 1.7% on average."}, "notes": ["A learned potential took the relaxation's first steps, and DFT finished it. No distortion of lower symmetry was looked for, except any that an order of spins or orbitals brings, so the crystal may be unstable against one.", "The values with spin–orbit coupling rest on a further run, with no atom moved. All the others leave it out. In our tests on six compounds, our DFT code and VASP differed by 0.01 eV per atom on average in the coupling's effect on the formation energy.", "The hull is built from a list of measured and predicted phases of these elements, in the same method. Most of those were relaxed by a learned potential and then loosely by DFT, which in a few left the potential's cell as it was.", "In our tests the cohesive energies of 22 transition metals missed by 0.4 eV per atom on average, and a compound carries its elements' errors in proportion.", "Without spin–orbit coupling, which lowers free atoms of Tl, Pb, Bi and Po, the cohesive energy is too high.", "The density takes Po's mass number as 209.", "Nearly all the compounds of Po from which the hull is built are copies of like elements' compounds, so a missing competing phase is likelier than usual.", "Polonium has no stable isotope, so this crystal is radioactive.", "Its two gaps alone don't show whether spin–orbit coupling has inverted the bands.", "Without spin–orbit coupling, the gap in r²SCAN+rVV10 of a compound of Pb, Bi or Po can be far wider than the real one, as it is in PbTe and Bi₂Te₃.", "With spin–orbit coupling a gap in r²SCAN+rVV10 is usually too narrow, unless the bands are inverted, so it needn't be nearer the real one than the gap without."], "caution": "Some of these results are doubtful; see the notes after them.", "values": {"formation_energy_eV_per_atom": -1.201, "energy_above_hull_meV_per_atom": 0, "cohesive_energy_eV_per_atom": 3.68, "band_gap_eV": 0.91, "gap_is_direct": false, "least_direct_gap_eV": 1.37, "density_g_per_cm3": 6.3, "volume_Å3_per_atom": 36.11, "magnetic_order": "none", "formation_energy_with_spin_orbit_eV_per_atom": -1.101, "band_gap_with_spin_orbit_eV": 0.11, "least_direct_gap_with_spin_orbit_eV": 0.58, "dimensions_of_bonding": 3, "is_polar": false, "nearest_neighbours_Å": {"Sc–Po": 3.04, "Rb–Po": 3.66}, "neighbours": {"Rb": "6 Po at 3.66 Å and 6 Rb at 4.41 Å", "Sc": "6 Po at 3.04 Å [octahedron]", "Po": "3 Sc at 3.04 Å and 3 Rb at 3.66 Å"}, "lowest_mixture_of_other_formulas": [{"formula": "Rb3ScPo3", "space_group": "C2/m", "share_of_atoms": 0.5, "formation_energy_eV_per_atom": -1.132, "structure_is_by_analogy": true}, {"formula": "RbSc5Po8", "space_group": "C2/m", "share_of_atoms": 0.5, "formation_energy_eV_per_atom": -1.155, "structure_is_by_analogy": true}], "energy_above_that_mixture_meV_per_atom": -57}, "structure": {"cell": {"a": 4.409, "c": 25.734}, "sites": [["Rb", "3a", 0, 0, 0], ["Sc", "3b", 0, 0, 0.5], ["Po", "6c", 0, 0, 0.2313]], "relaxed_in": "r²SCAN+rVV10", "before_relaxation": {"source": "a calculated one, made by putting other elements into a structure from the Materials Project or the Crystallography Open Database, with its cell estimated from like compounds, by learned potentials and a fit to DFT's volumes", "space_group": "R-3m", "cell": {"a": 4.424, "c": 25.928}, "sites": [["Rb", "3a", 0, 0, 0], ["Sc", "3b", 0, 0, 0.5], ["Po", "6c", 0, 0, 0.231]]}}, "notes_on_the_results": {"notes": ["The formation energy is relative to bcc Rb, hcp Sc (ferromagnetic in r²SCAN+rVV10, unlike the real metal; the moments lower that metal by about 40 meV per Sc atom) and simple cubic Po.", "Another structure of this formula, one built by analogy with a form of RbYTe₂, in space group P6_3/mmc, lies 3 meV per atom above the crystal, which counts as a tie, and has nearly the same volume.", "The relaxed crystal is itself among the listed phases, one built by analogy with a form of RbScS₂.", "No moments survive from a start with parallel spins.", "The band gap is indirect, from Γ to the zone-boundary point k = (0, 0.5, 1). The least direct gap lies at Γ. Here k is in the reciprocal axes of the conventional cell."]}, "run_times": {"relaxation_and_ground_state": ["Our DFT code, r²SCAN+rVV10 single point, 3 runs (4 atoms): from 8 s (392 k-points) to 27 s (64 k-points, spin-polarised) on 4 vCPUs, summing to 49 s.", "Our DFT code, r²SCAN+rVV10 relaxation, 2 runs (4 atoms): 18 s (338 k-points, 6 steps) and 61 s (196 k-points, 12 steps) on 16 vCPUs (Intel Xeon).", "Our DFT code, r²SCAN+rVV10 single point with band energies, 2 runs (4 atoms, 196 k-points): 16 s (bands at 8 k-points) and 23 s (bands at 99 k-points) on 4 vCPUs (Intel Xeon).", "Our DFT code, r²SCAN+rVV10+SOC single point with band energies, 2 runs (4 atoms, 100 k-points): 22 s (bands at 10 k-points) and 32 s (with a search for the band edges over many further k-points) on 16 vCPUs (Intel Xeon).", "Together these used 41 vCPU-minutes."]}}